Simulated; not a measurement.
{"formula": "Rb2RuBr6", "space_group": "Fm-3m", "property": "relaxed structure and formation energy", "method": {"name": "r²SCAN+rVV10", "program": "dft"}, "notes": ["A learned potential took the relaxation's first steps, and DFT finished it. No distortion of lower symmetry was looked for, except any that an order of spins or orbitals brings, so the crystal may be unstable against one.", "The hull is built from a list of measured and predicted phases of these elements, in the same method. Most of those were relaxed by a learned potential and then loosely by DFT, which in a few left the potential's cell as it was.", "In our tests the cohesive energies of 22 transition metals missed by 0.4 eV per atom on average, and a compound carries its elements' errors in proportion.", "The formation energy is relative to bcc Rb, hcp Ru and solid Br₂.", "Our list of phases has no other structure of this formula, so none was compared.", "Without a U, the gap in r²SCAN+rVV10 of a compound with moments on an open d shell can be several times too narrow.", "The calculation leaves out spin–orbit coupling, which is strong on Ru, and can change or remove the moments, and with them the order and any gap.", "r²SCAN+rVV10 can choose the wrong magnetic order, or give one to a crystal that really has none."], "caution": "Some of these results are doubtful; see the notes after them.", "values": {"formation_energy_eV_per_atom": -1.167, "energy_above_hull_meV_per_atom": 0, "cohesive_energy_eV_per_atom": 3.08, "band_gap_eV": 0.24, "gap_is_direct": false, "least_direct_gap_eV": 0.46, "density_g_per_cm3": 4.53, "volume_Å3_per_atom": 30.62, "magnetic_order": "ferromagnetic", "kind_of_order_is_decided_in_this_method": false, "net_moment_μB_per_formula_unit": 2.0, "dimensions_of_bonding": 3, "is_polar": false, "nearest_neighbours_Å": {"Ru–Br": 2.49, "Rb–Br": 3.65}, "neighbours": {"Rb": "12 Br at 3.65 Å [RbBr₁₂ cuboctahedron]", "Ru": "6 Br at 2.49 Å [RuBr₆ octahedron]", "Br": "1 Ru at 2.49 Å and 4 Rb at 3.65 Å"}, "lowest_mixture_of_other_formulas": [{"formula": "Rb3Ru2Br9", "space_group": "P6_3/mmc", "share_of_atoms": 0.778, "formation_energy_eV_per_atom": -1.126, "structure_is_by_analogy": true}, {"formula": "RbBr3", "space_group": "Pnma", "share_of_atoms": 0.222, "formation_energy_eV_per_atom": -1.063, "structure_is_by_analogy": true}], "energy_above_that_mixture_meV_per_atom": -56}, "structure": {"cell": {"a": 10.33}, "sites": [["Rb", "8c", 0.25, 0.25, 0.25], ["Ru", "4a", 0, 0, 0], ["Br", "24e", 0.2412, 0, 0]], "relaxed_in": "r²SCAN+rVV10", "before_relaxation": {"source": "a calculated one, made by putting other elements into a structure from the Materials Project or the Crystallography Open Database and relaxing it with the learned potential PET-OMat", "space_group": "Fm-3m", "cell": {"a": 10.724}, "sites": [["Rb", "8c", 0.25, 0.25, 0.25], ["Ru", "4a", 0, 0, 0], ["Br", "24e", 0.2338, 0, 0]]}}, "notes_on_the_results": {"notes": ["The relaxed crystal is itself among the listed phases, one from Alexandria.", "The magnetic order is undecided, since the lowest states are too close to rank with confidence.", "A distortion to a lower symmetry strains the crystal by up to 0.4%, which is averaged out in the structure that is given.", "The band gap is indirect, from a point near k = (0.95, 0.5, 0) to Γ. Both edges of the gap belong to the minority spin. The least direct gap within one spin lies at a point near k = (0.89, 0.5, 0.06). Here k is in the reciprocal axes of the conventional cell."], "on_the_method": {"known_error": "On compounds with a large volume per atom in our tests, it missed measured formation enthalpies by 0.06 eV per atom and volumes by 1.7% on average. Its competing phases and elements may have used any of our builds. Put on one zero, their energies agreed within 0.13 meV per atom in nine of ten, but about one magnetic run in fifty ended in another state."}}, "run_times": {"relaxation_and_ground_state": ["The learned potential PET-MAD, first guess at the structure, which DFT may not use (9 atoms): 9 s on 4 vCPUs (Intel Xeon).", "r²SCAN+rVV10 single point, 10 runs (9 atoms): from 4 s to 18 s (both of those: 128 k-points, spin-polarised, light settings) on 4 vCPUs, summing to 86 s.", "r²SCAN+rVV10 single point, 9 runs (spin-polarised): from 7 s (18 atoms, 64 k-points, light settings) to 97 s (36 atoms, 64 k-points) on 16 vCPUs, summing to 4.0 min.", "r²SCAN+rVV10 relaxation (9 atoms, 5×5×5 k-mesh, spin-polarised, 5 steps): 35 s on 16 vCPUs (AMD EPYC).", "r²SCAN+rVV10 single point, 3 runs (9 atoms, spin-polarised): from 12 s (4×4×4 k-mesh, light settings) to 17 s (7×7×7 k-mesh) on 4 vCPUs, summing to 43 s.", "r²SCAN+rVV10 relaxation, 5 runs (spin-polarised): from 8 s (9 atoms, 4×4×4 k-mesh, 5 steps) to 1.9 min (18 atoms, 32 k-points, 13 steps) on 16 vCPUs, summing to 3.5 min.", "r²SCAN+rVV10 single point with band energies, 3 runs (9 atoms, 5×5×5 k-mesh, spin-polarised): from 8 s (bands at 63 k-points) to 11 s (bands at 35 k-points) on 16 vCPUs, summing to 28 s.", "Together these used 2.4 vCPU-hours."]}}